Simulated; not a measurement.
{"formula": "RbGdCdSe3", "space_group": "Cmcm", "property": "altermagnetism and spin splitting", "method": {"name": "r²SCAN+rVV10", "program": "dft", "known_error": "Its classing of a given order agreed with a second analysis for all 137 antiferromagnets in our tests, so it is as sure as the calculated order and structure."}, "notes": ["The remaining notes are on the crystal's structure and ground state.", "The gap in r²SCAN+rVV10 is typically 20 to 30% too narrow, by our tests.", "r²SCAN+rVV10 can choose the wrong magnetic order, or give one to a crystal that really has none."], "values": {"is_altermagnet": false, "largest_spin_moment_within_a_sphere_μB": 6.99, "best_other_order_less_best_altermagnet_meV_per_magnetic_atom": -1.3}, "structure": {"cell": {"a": 4.268, "b": 15.063, "c": 11.124}, "sites": [["Rb", "4c", 0, 0.2549, 0.25], ["Gd", "4a", 0, 0, 0], ["Cd", "4c", 0, 0.5405, 0.25], ["Se", "4c", 0, 0.9335, 0.25], ["Se", "8f", 0, 0.3726, 0.5489]], "relaxed_in": "r²SCAN+rVV10", "starting_structure": "a calculated one, made by putting other elements into a structure from the Materials Project or the Crystallography Open Database and relaxing it with the learned potential PET-OMat"}, "ground_state": {"method": "r²SCAN+rVV10", "program": "dft", "energy_above_hull_meV_per_atom": 17, "magnetic_order": "antiferromagnetic"}, "notes_on_the_results": {"notes": ["In the calculated order, spins are opposed in all of the Gd–Gd pairs at 4.27 Å and in all at 5.56 Å. The real crystal's pattern can be another.", "It isn't an altermagnet, since a translation takes one spin's atoms to the other's, which makes the two spins' bands the same at every k-point. Of the orders that were searched, the best altermagnet lies 1.3 meV per Gd higher. That compares the best order of each sort on the structure and k-points of the search's rougher runs, and so leaves out what each gains by relaxing."]}}